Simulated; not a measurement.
{"formula": "Co2VSi", "space_group": "Fm-3m", "property": "phonon spectrum", "method": {"name": "harmonic phonons by finite displacements in r²SCAN", "program": "The DFT code for the forces and phonopy 4.13 for the interpolation, with our own scripts for the force constants and sums", "known_error": "In our tests on crystals that r²SCAN makes magnetic metals, the highest optical frequency at Γ, without any longitudinal shift, was typically 4% from the measured one and at worst 19% (12 crystals), but it gave a stable ferromagnet (hcp Co) a large imaginary mode in two programs."}, "notes": ["The force constants are from frozen waves at 6 distinct wavevectors, on a superlattice that is at least 11 Å across.", "The electrons are smeared by 0.15 eV, which weakens any anomaly that comes from the Fermi surface.", "The sums over the modes are given whether or not the crystal survives to each temperature, and leave out anharmonicity, thermal expansion, the electrons' part and the spins' part.", "The k-points can move a metal's low modes far: in our tests a denser mesh raised one by half in one metal, and made a large imaginary one real in another.", "The spectrum is that of this magnetic state, and weak moments that the real metal lacks could hide an instability.", "An instability that the Fermi surface causes between the calculated wavevectors could be missed, as could a weak one to a uniform strain.", "The Debye temperature is that of a Debye spectrum with the same mean frequency, and can lie far from the usual one, which rests on the sound waves.", "The dispersion's lines are in the reciprocal axes of the conventional cell, and run from Γ up to the wave that doubles the primitive cell. A point with * is interpolated, which is least sure for the lowest branches, and can make a real mode imaginary.", "The remaining notes are on the crystal's structure and ground state.", "r²SCAN can give a metal moments that are too large, or that the real one lacks, and can choose the wrong order."], "structure": {"cell": {"a": 5.63}, "sites": [["Co", "8c", 0.25, 0.25, 0.25], ["V", "4a", 0, 0, 0], ["Si", "4b", 0.5, 0.5, 0.5]], "relaxed_in": "r²SCAN", "starting_structure": "a calculated one from the Materials Project"}, "values": {"has_imaginary_modes": false, "highest_frequency_cm-1": 389, "optical_frequencies_at_gamma_cm-1": [258, 258, 258, 271, 271, 271, 329, 329, 329], "frequencies_at_zone_boundary_cm-1": {"L": [158, 158, 183, 185, 185, 211, 286, 286, 292, 325, 325, 330], "X": [174, 174, 174, 203, 203, 208, 231, 266, 266, 365, 365, 389]}, "dispersion_cm-1": {"(ζ, 0, 0)": {"ζ = 0": [0, 0, 0, 258, 258, 258, 271, 271, 271, 329, 329, 329], "ζ = 1/4*": [66, 66, 97, 237, 237, 252, 261, 279, 279, 322, 335, 335], "ζ = 1/2": [127, 127, 164, 208, 208, 235, 243, 279, 279, 324, 349, 349], "ζ = 3/4*": [172, 172, 175, 191, 191, 216, 234, 272, 272, 360, 360, 364], "ζ = 1": [174, 174, 174, 203, 203, 208, 231, 266, 266, 365, 365, 389]}, "(ζ, ζ, 0)": {"ζ = 0": [0, 0, 0, 258, 258, 258, 271, 271, 271, 329, 329, 329], "ζ = 1/4*": [59, 92, 144, 220, 225, 249, 270, 271, 280, 327, 328, 339], "ζ = 1/2": [123, 163, 164, 198, 200, 228, 271, 271, 289, 333, 335, 357], "ζ = 3/4*": [152, 165, 193, 195, 203, 210, 245, 267, 285, 354, 356, 379], "ζ = 1": [174, 174, 174, 203, 203, 208, 231, 266, 266, 365, 365, 389]}, "(ζ, ζ, ζ)": {"ζ = 0": [0, 0, 0, 258, 258, 258, 271, 271, 271, 329, 329, 329], "ζ = 1/8*": [44, 44, 98, 236, 248, 248, 275, 275, 275, 330, 330, 330], "ζ = 1/4*": [89, 89, 167, 212, 229, 229, 271, 278, 278, 330, 330, 331], "ζ = 3/8*": [131, 131, 186, 205, 205, 207, 283, 283, 283, 328, 328, 330], "ζ = 1/2": [158, 158, 183, 185, 185, 211, 286, 286, 292, 325, 325, 330]}}, "density_of_states": {"bin_width_cm-1": 20, "percent_of_modes": [0, 0, 0, 1, 1, 1, 2, 7, 8, 13, 12, 4, 5, 13, 6, 0, 10, 10, 5, 0]}, "mean_frequency_cm-1": 245, "mean_frequency_by_element_cm-1": {"Co": 209, "V": 252, "Si": 311}, "debye_temperature_of_the_mean_frequency_K": 470, "widest_gap_cm-1": 15, "branch_groups": [{"branches": 9, "range_cm-1": [0, 304], "kinetic_energy_percent": {"Co": 61, "V": 29}}, {"branches": 3, "range_cm-1": [319, 389], "kinetic_energy_percent": {"Si": 72, "Co": 16, "V": 13}}], "zero_point_energy_meV_per_atom": 45.5, "vibrational_free_energy_meV_per_atom": {"50 K": 45, "100 K": 44, "200 K": 34, "298 K": 14, "600 K": -88, "1000 K": -282}, "vibrational_entropy_J_per_K_mol_atoms": {"50 K": 0.7, "100 K": 4.9, "200 K": 15.3, "298 K": 23.6, "600 K": 39.9, "1000 K": 52.4}, "isochoric_heat_capacity_J_per_K_mol_atoms": {"50 K": 2.4, "100 K": 10.4, "200 K": 19.2, "298 K": 22.1, "600 K": 24.2, "1000 K": 24.7}, "isochoric_specific_heat_at_298_K_J_per_g_K": 0.448, "mean_on_site_force_constant_N_per_m": {"Co": 163, "V": 203, "Si": 167}, "rms_displacement_along_one_axis_at_298_K_Å": {"Co": 0.064, "V": 0.06, "Si": 0.066}, "rms_displacement_along_one_axis_at_0_K_Å": {"Co": 0.039, "V": 0.038, "Si": 0.046}}, "ground_state": {"method": "r²SCAN", "program": "dft", "energy_above_hull_meV_per_atom": 0, "magnetic_order": "ferromagnetic"}, "notes_on_the_results": {"notes": ["The zone's boundary is listed only where a wave doubles the cell. The softest mode there has 63% of its kinetic energy on Co and 37% on V, and moves the atoms mostly across the wavevector. V moves furthest.", "The forces are those of its calculated ferromagnetic order at 0 K."]}, "run_times": {"this_property": ["r²SCAN single point (4 atoms, 3,456 k-points, spin-polarised): 27 s on 4 vCPUs (Intel Xeon).", "r²SCAN single point, 11 runs (spin-polarised): from 61 s (4 atoms, 3,456 k-points) to 7.6 min (16 atoms, 864 k-points) on 16 vCPUs (Intel Xeon), summing to 42 min.", "phonopy, phonon spectrum and thermal properties from given force constants (4 atoms): 2 s on 4 vCPUs (AMD EPYC).", "phonopy, phonon density of states from given force constants (4 atoms): 2 s on 4 vCPUs (AMD EPYC).", "phonopy, phonon dispersion from given force constants (4 atoms): 2 s on 4 vCPUs (AMD EPYC).", "Together these used 11 vCPU-hours."]}}